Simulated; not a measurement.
{"formula": "Cs2HoTmO4", "space_group": "P-3m1", "property": "refractive index and optical absorption", "method": {"name": "r²SCAN by independent particles, moved to HSE06's gap, without excitons, local fields, phonons or spin–orbit coupling", "program": "our DFT code", "known_error": "We have no test with 4f electrons held in the core, and in our tests on 54 other crystals with direct gaps over 1.2 eV, it missed the refractive index measured below the gap by 3% on average."}, "notes": ["The 4f electrons of Ho and Tm are held in the core, so every transition from or to them is missing, and the real crystal can absorb light below these onsets.", "The remaining notes are on the crystal's structure and ground state.", "Ho and Tm are calculated as trivalent, with their 4f electrons held in the core, so those moments and levels are left out. Their PAW files are pslibrary's, regenerated with an added f projector that was set by agreement with VASP.", "Tm's empty 4f level may really lie below the conduction band, and narrow the gap.", "The gap in r²SCAN is usually too narrow, unless a real 4f level lies inside it."], "structure": {"cell": {"a": 3.491, "c": 13.617}, "sites": [["Cs", "2d", "1/3", "2/3", 0.2509], ["Ho", "1a", 0, 0, 0], ["Tm", "1b", 0, 0, 0.5], ["O", "2d", "1/3", "2/3", 0.5803], ["O", "2d", "1/3", "2/3", 0.9177]], "relaxed_in": "r²SCAN", "starting_structure": "a calculated one from the Open Quantum Materials Database"}, "values": {"refractive_index_at_long_wavelengths": 1.92, "electronic_permittivity": 3.69, "refractive_index_at_589_nm": 1.95, "refractive_index_at_589_nm_by_polarisation": {"across c": 1.97, "along c": 1.93}, "birefringence_at_long_wavelengths": 0.044, "birefringence_at_589_nm": 0.043, "abbe_number": 38, "onset_of_direct_absorption_at_1_per_μm_eV": 4.46, "onset_above_band_gap_eV": 0.32, "onset_of_direct_absorption_at_10_per_μm_eV": 5.82, "direct_absorption_at_589_nm_per_μm": 0, "efficiency_of_an_ideal_solar_cell_0.5_μm_thick_by_direct_absorption_percent": 0.0}, "ground_state": {"method": "r²SCAN", "program": "our DFT code", "energy_above_hull_meV_per_atom": 1, "magnetic_order_without_4f_moments": "none"}, "notes_on_the_results": {"notes": ["Every transition is moved up by 0.89 eV, which makes the least direct gap 4.44 eV, as in HSE06. The band gap in HSE06 is 4.14 eV, and without phonons nothing is absorbed between the two.", "The transition across r²SCAN's least direct gap, at M, is weak: its Kane energy 2|p|²/m is 0.52 eV, as a mean over polarisations (0.00 across c and 1.6 along c). The first transition at that point whose mean Kane energy is 1 eV or more lies 1.88 eV higher.", "Some polarisation reaches 1 per μm at 4.44 eV, and at 4.76 eV all of them do, a spread of 0.32 eV. By axis, it is first reached at 4.76 eV across c and 4.44 eV along c.", "Up to 11 eV, the mean ε₂, smoothed by 0.1 eV, has peaks of 3.8 at 8.0 eV and 4.4 at 9.1 eV.", "The onsets share the error of HSE06's gap. In our tests on crystals other than halides to which it gave 4 to 6 eV, HSE06 missed 14 measured band gaps by 0.4 eV on average, nearly always too narrow, and 28 edges of absorption by as much, either way."]}, "run_times": {"this_property": ["Our DFT code, HSE06 single point with band energies (8 atoms, 36 k-points, bands at 3 k-points): 50 s on 16 vCPUs (Intel Xeon).", "Our DFT code, r²SCAN single point with independent-particle optics (8 atoms, 144 k-points, 72 bands, k·p interpolation between the k-points): 27 s on 4 vCPUs (Intel Xeon).", "Our DFT code, r²SCAN single point with independent-particle optics (8 atoms, 144 k-points, 1 k-point for the optics, 27 empty bands): 10 s on 4 vCPUs (Intel Xeon).", "Together these used 16 vCPU-minutes."]}}